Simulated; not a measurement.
{"formula": "Na3Cr2PaSe6", "space_group": "C2/m", "property": "relaxed structure and formation energy", "method": {"name": "r²SCAN", "program": "dft", "known_error": "On compounds of Pa to Cm in our tests, with or without rVV10, it missed over 50 measured formation enthalpies by 0.07 to 0.08 eV per atom and 147 volumes by 2.2% on average. Its competing phases and elements may have used any of our builds. Put on one zero, their energies agreed within 0.13 meV per atom in nine of ten, but about one magnetic run in fifty ended in another state."}, "notes": ["A learned potential took the relaxation's first steps, and DFT finished it. No distortion of lower symmetry was looked for, except any that an order of spins or orbitals brings, so the crystal may be unstable against one.", "The values with spin–orbit coupling rest on a further run, with no atom moved and the spins started along c. All the others leave it out. With Pa to Cm we haven't tested the coupling's effect on the formation energy against measurement, and it can differ much between functionals and between programs.", "The hull is built from a list of measured and predicted phases of these elements, in the same method. Most of those were relaxed by a learned potential and then loosely by DFT, which in a few left the potential's cell as it was.", "In our tests the cohesive energies of 22 transition metals missed by 0.4 eV per atom on average, and a compound carries its elements' errors in proportion.", "In our tests the cohesive energies of Th to Cm missed by up to 1 eV per atom.", "A label such as Na1 counts that element's sites, in the structure's order.", "Our list of phases has no other structure of this formula, so none was compared.", "Few compounds of Pa have been made, so a missing competing phase is likelier than usual.", "A partly filled 5f shell has several states in r²SCAN, and a calculation can end in one that is up to 0.1 eV per atom above the lowest, with another gap and another ranking of the magnetic orders.", "The moments on protactinium are the spins alone, without the orbital moment, which opposes the spin and is usually as large or larger. The real moments on protactinium, and their order, may be quite different, or they may vanish.", "Protactinium has no stable isotope, so this crystal is radioactive.", "Without a U, r²SCAN can turn an insulating sulfide or selenide with moments into a metal, as r²SCAN did GaV₄S₈ in our tests, though most such metals had no gap in HSE06 either.", "r²SCAN can give a metal moments that are too large, or that the real one lacks, and can choose the wrong order.", "r²SCAN puts the magnetic metals Cr, Fe and Co too low in energy beside many of their compounds, so this crystal's energy above the hull may be too high."], "caution": "Some of these results are doubtful; see the notes after them.", "structure": {"cell": {"a": 6.778, "b": 11.739, "c": 7.291, "beta": 108.09}, "sites": [["Na", "2a", 0, 0, 0], ["Na", "4g", 0, 0.3362, 0], ["Cr", "4h", 0, 0.167, 0.5], ["Pa", "2d", 0, 0.5, 0.5], ["Se", "4i", 0.2241, 0, 0.718], ["Se", "8j", 0.2471, 0.3258, 0.7184]], "relaxed_in": "r²SCAN", "before_relaxation": {"source": "a calculated one from the Alexandria database", "space_group": "C2/m", "cell": {"a": 6.771, "b": 11.724, "c": 7.385, "beta": 107.84}, "sites": [["Na", "2a", 0, 0, 0], ["Na", "4g", 0, 0.3372, 0], ["Cr", "4h", 0, 0.1671, 0.5], ["Pa", "2d", 0, 0.5, 0.5], ["Se", "4i", 0.2213, 0, 0.7151], ["Se", "8j", 0.2471, 0.3249, 0.7158]]}}, "values": {"formation_energy_eV_per_atom": -1.266, "energy_above_hull_meV_per_atom": 28, "cohesive_energy_eV_per_atom": 3.91, "band_gap_eV": 0.0, "states_at_fermi_level_per_eV_per_atom": 0.26, "unenhanced_sommerfeld_coefficient_mJ_per_K2_per_mol_of_atoms": 0.62, "density_g_per_cm3": 5.29, "volume_Å3_per_atom": 22.97, "magnetic_order": "ferromagnetic", "kind_of_order_is_decided_in_this_method": false, "net_moment_μB_per_formula_unit": 8.0, "formation_energy_with_spin_orbit_eV_per_atom": -1.269, "band_gap_with_spin_orbit_eV": 0.0, "states_at_fermi_level_with_spin_orbit_per_eV_per_atom": 0.29, "dimensions_of_bonding": 3, "is_polar": false, "nearest_neighbours_Å": {"Cr–Se": 2.68, "Pa–Se": 2.8, "Na–Se": 2.91}, "neighbours": {"Na1": "6 Se (2 at 2.91 and 4 at 3.02 Å) [NaSe₆ octahedron, angles 80 to 100°]", "Na2": "6 Se (2 at 2.93, 2 at 3.01 and 2 at 3.03 Å) [NaSe₆ octahedron, angles 80 to 100°]", "Cr": "6 Se at 2.68 Å [CrSe₆ octahedron]", "Pa": "6 Se at 2.80 Å [PaSe₆ octahedron, angles 86 to 94°]", "Se1": "2 Cr at 2.68 Å, 1 Pa at 2.80 Å and 3 Na (1 at 2.91 and 2 at 3.01 Å)", "Se2": "2 Cr at 2.68 Å, 1 Pa at 2.80 Å and 3 Na (1 at 2.93, 1 at 3.02 and 1 at 3.03 Å)"}, "shortest_distances_of_other_pairs_Å": {"Na–Na": 3.85, "Cr–Cr": 3.91, "Cr–Pa": 3.91}, "lowest_mixture_of_other_formulas": [{"formula": "Na2PaSe3", "space_group": "C2/m", "share_of_atoms": 0.5, "formation_energy_eV_per_atom": -1.61, "structure_is_from": "OQMD"}, {"formula": "NaCrSe2", "space_group": "R-3m", "share_of_atoms": 0.333, "formation_energy_eV_per_atom": -1.105, "structure_is_from": "the Materials Project"}, {"formula": "Cr3Se4", "space_group": "C2/m", "share_of_atoms": 0.146, "formation_energy_eV_per_atom": -0.826, "structure_is_from": "the Materials Project"}, {"formula": "Cr", "share_of_atoms": 0.021}], "energy_above_that_mixture_meV_per_atom": 28}, "notes_on_the_results": {"notes": ["The states at the Fermi level are averaged over about 0.1 eV. Its bands overlap so little that this average may be what gives it most of them, so they and the Sommerfeld coefficient are only rough.", "Through its 6 Se, each Na shares edges with 6 Na, 4 Cr and 2 Pa, and corners with 4 Cr and 2 Pa. Through its 6 Se, Cr shares edges with 6 Na, 3 Cr and 3 Pa, and corners with 6 Na. Through its 6 Se, Pa shares edges with 6 Na and 6 Cr, and corners with 6 Na.", "The formation energy is relative to bcc Na, antiferromagnetic bcc Cr, tetragonal Pa and trigonal Se.", "The magnetic order is undecided, since the lowest states are too close to rank with confidence.", "It has no gap, as the valence and conduction bands overlap, by at least 0.20 eV. r²SCAN puts the filled 5f levels of protactinium too high and the empty ones too low, which can close a gap, and then makes its magnetic order unreliable.", "With spin–orbit coupling it has no gap, as the valence and conduction bands, of both spins together, overlap by at least 0.20 eV. Without it there is none, as they overlap by at least 0.20 eV. The two overlaps come from different k-points, so a change in them needn't all be the coupling's."]}, "run_times": {"relaxation_and_ground_state": ["The learned potential PET-OMat, first guess at the structure, which DFT may not use (12 atoms): 10 s on 4 vCPUs (AMD EPYC).", "r²SCAN single point (12 atoms, 32 k-points, spin-polarised): 45 s on 4 vCPUs (Intel Xeon).", "r²SCAN single point, 28 runs (spin-polarised): from 14 s (12 atoms, 120 k-points, light settings) to 3.8 min (24 atoms, 240 k-points) on 16 vCPUs, summing to 20 min.", "r²SCAN relaxation, 2 runs (12 atoms, 180 k-points, spin-polarised, 6 steps): 61 to 99 s each on 16 vCPUs (Intel Xeon).", "r²SCAN single point with band energies, 4 runs (12 atoms, 480 k-points, spin-polarised): from 25 s (bands at 65 k-points) to 1.7 min (bands at 222 k-points) on 16 vCPUs, summing to 4.2 min.", "r²SCAN single point with density of states (12 atoms, 80 k-points, 640-point k-mesh for the density of states, spin-polarised): 24 s on 16 vCPUs (Intel Xeon).", "r²SCAN+SOC single point with density of states (12 atoms, 80 k-points, 640-point k-mesh for the density of states): 2.4 min on 16 vCPUs (Intel Xeon).", "r²SCAN+SOC single point with band energies (12 atoms, 80 k-points, bands at 18 k-points): 63 s on 16 vCPUs (Intel Xeon).", "Together these used 8.2 vCPU-hours."]}}